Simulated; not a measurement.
{"formula": "CuMn2(PO4)3", "space_group": "P-1", "property": "band gap", "method": {"name": "HSE06, without phonons or spin–orbit coupling", "program": "dft", "known_error": "In our tests on 44 magnetic insulators of 3d metals, HSE06 missed the measured gap, mostly an edge of absorption, by 0.7 eV on average, and was usually too wide."}, "notes": ["The least direct gap is taken within one spin.", "HSE06 can hold up moments and open a false gap in a compound that is really a metal, as many with one d electron or a mixed valence are.", "Excitations within a partly filled d shell can absorb light far below this gap.", "Coordinates of k are in the reciprocal axes of the conventional cell.", "The remaining notes are on the crystal's structure and ground state.", "r²SCAN binds monovalent Cu in oxides too weakly against divalent Cu and the metal, by about 0.1 eV for each Cu atom in our test against measurement. So it makes Cu₂O unstable against CuO and Cu, though the real one is stable.", "r²SCAN+U can choose the wrong magnetic order, or give one to a crystal that really has none.", "With a U, an order of the d orbitals can distort a crystal far more than it really does."], "caution": "Some of these results are doubtful; see the notes after them.", "values": {"band_gap_eV": 2.53, "gap_type": "indirect", "valence_top_at": "zone-boundary point k = (0.5, 0.5, 0.5)", "conduction_bottom_at": "zone-boundary point k = (0, 0, 0.5)", "least_direct_gap_eV": 2.6, "least_direct_gap_at": "zone-boundary point k = (0, 0, 0.5)", "sizes_of_the_largest_moments_within_atomic_spheres_μB": {"Mn": 3.29, "Cu": 0.81}}, "structure": {"cell": {"a": 8.076, "b": 8.341, "c": 8.351, "alpha": 60.43, "beta": 61.3, "gamma": 87.26}, "sites": [["Cu", "1a", 0, 0, 0], ["Cu", "1e", 0.5, 0.5, 0], ["Mn", "2i", 0.0603, 0.3525, 0.2953], ["Mn", "2i", 0.4307, 0.1385, 0.7166], ["P", "2i", 0.2425, 0.0472, 0.1985], ["P", "2i", 0.2601, 0.7627, 0.7699], ["P", "2i", 0.2755, 0.4763, 0.4661], ["O", "2i", 0.0552, 0.689, 0.8366], ["O", "2i", 0.0729, 0.8843, 0.3946], ["O", "2i", 0.0945, 0.4917, 0.6326], ["O", "2i", 0.2228, 0.0931, 0.9991], ["O", "2i", 0.2365, 0.919, 0.8298], ["O", "2i", 0.2533, 0.2324, 0.1964], ["O", "2i", 0.2623, 0.4888, 0.2817], ["O", "2i", 0.2939, 0.2725, 0.5902], ["O", "2i", 0.3347, 0.6072, 0.8909], ["O", "2i", 0.392, 0.8651, 0.5234], ["O", "2i", 0.4444, 0.0147, 0.1518], ["O", "2i", 0.4547, 0.6338, 0.3488]], "relaxed_in": "r²SCAN+U (U = 1.7 eV on Mn)", "starting_structure": "a calculated one from the Alexandria database"}, "ground_state": {"method": "r²SCAN+U", "program": "dft", "energy_above_hull_meV_per_atom": 50, "band_gap_eV": 0.55, "magnetic_order": "ferrimagnetic", "kind_of_order_is_decided_in_this_method": false}, "notes_on_the_results": {"notes": ["Those differ slightly, which adds to the error of any difference between the runs, and can by itself fail a check.", "Both edges belong to the majority spin.", "HSE06's result is from a start with the d or f orbitals filled another way.", "From the usual start a spin shrank or turned over, and the run ended within 1 meV per atom of it, with no atom moved.", "The remaining notes are on the crystal's structure and ground state.", "The crystal's relaxation moved far from the starting structure.", "The crystal's relaxation began in space group R-3c with 36 atoms in the primitive cell, and didn't keep that symmetry.", "The magnetic order is undecided, since the lowest states are too close to rank with confidence."]}, "run_times": {"this_property": ["HSE06 single point with band energies (36 atoms, 3×3×3 k-mesh, bands at 9 k-points, spin-polarised): 39 min on 16 vCPUs (AMD EPYC).", "PBEsol+U single point, 6 runs (36 atoms, 8 k-points, spin-polarised): 11 to 18 s each on 4 vCPUs (AMD EPYC), summing to 88 s.", "PBEsol+U search for the lowest filling of the orbitals (36 atoms, 8 k-points, spin-polarised, light settings): 19 s on 4 vCPUs (AMD EPYC).", "HSE06 single point with band energies (36 atoms, 3×3×3 k-mesh, bands at 9 k-points, spin-polarised): 2.5 min on 16 vCPUs (AMD EPYC).", "Together these used 11 vCPU-hours."]}}